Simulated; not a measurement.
{"formula": "Y3Sc4Se8", "space_group": "C2/m", "property": "Bader charges", "method": {"name": "r²SCAN, with Bader's analysis of the density", "program": "our DFT code", "known_error": "In our tests on over 100 crystals, our DFT code's and VASP's mean charges of an element differed by 0.01 e in the median, and by about 0.3 e at most, in perchlorates, where our DFT code's match a calculation with all the electrons."}, "notes": ["Sites are numbered by element in the order of the structure's list, and are given only where an element's atoms differ by 0.05 e or more.", "A Bader charge is not an oxidation state: in a salt it's usually smaller, and in an alloy it also counts how the atoms share the space.", "Our own script averages the atoms' charges, and gives any maximum of the density on a bond between two like atoms of a non-metal or metalloid to those atoms.", "Electrons between the atoms, as in an electride, count as an atom's unless the density has a maximum there."], "values": {"mean_charges_e": {"Y": 1.78, "Sc": 1.64, "Se": -1.49}, "charges_of_unlike_sites_e": {"Sc1": 1.64, "Sc2": 1.69, "Sc3": 1.62, "Se1": -1.6, "Se2": -1.45, "Se3": -1.45, "Se4": -1.45}, "mean_basin_volumes_Å3": {"Y": 15.2, "Sc": 11.9, "Se": 32.1}}, "structure": {"cell": {"a": 11.184, "b": 11.177, "c": 7.879, "beta": 134.73}, "sites": [["Y", "2a", 0, 0, 0], ["Y", "4f", 0.25, 0.25, 0.5], ["Sc", "2b", 0, 0.5, 0], ["Sc", "2d", 0, 0.5, 0.5], ["Sc", "4e", 0.25, 0.25, 0], ["Se", "4g", 0, 0.255, 0], ["Se", "4h", 0, 0.2525, 0.5], ["Se", "4i", 0.2574, 0, 0.0049], ["Se", "4i", 0.2573, 0, 0.5099]], "relaxed_in": "r²SCAN", "starting_structure": "a calculated one from the Alexandria database"}, "ground_state": {"method": "r²SCAN", "program": "our DFT code", "energy_above_hull_meV_per_atom": 28, "magnetic_order": "none"}, "run_times": {"this_property": ["Our DFT code, r²SCAN single point with Bader charges (15 atoms, 300 k-points): 27 s on 16 vCPUs (AMD EPYC)."]}}